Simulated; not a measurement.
{"formula": "MoO3", "space_group": "Pnma", "property": "the electronic and static permittivities, Born charges and optical vibrations at Γ", "method": {"name": "the dielectric response, starting from the crystal as relaxed in r²SCAN0", "program": "our DFT code", "run_in": "r²SCAN0", "by_quantity": ["birefringence: r²SCAN0, of the electrons alone, at long wavelengths; in size", "refractive index: r²SCAN0, of the electrons alone, at long wavelengths"], "in_general": "Perturbation theory gives the electronic permittivity and, except in most magnets, the Born charges. Where it can't take the ground state's functional, another stands in. Harmonic vibrations give the ions' part. Against measurements, r²SCAN's electronic permittivity was typically 5% off (HSE06's 2%), at worst 31% high or 66% low, and the top frequency 3%. Across 120 crystals, r²SCAN's static permittivity was typically 4% off below 20, and 21% above. Our DFT code gives the electrons' response and force constants. A repeat uses VASP. Our own scripts take slopes where runs give only forces or Berry phases, impose symmetry and sum rules, find the modes, and apply Gonze and Lee's formulas.", "caveats": ["Our DFT code calculated the response to a field and the vibrations at Γ by perturbation theory in r²SCAN0, for the relaxed crystal. The force constants come from a coarser k-mesh than usual, and are corrected by the change that r²SCAN shows between the two. The field's k-mesh was a little too coarse. So the response is corrected by two thirds of the change that r²SCAN shows from that mesh to a converged one, since HSE06's electronic permittivity changed by about that share in our tests."]}, "values": {"electronic_permittivity": 4.13, "static_permittivity": 11.8, "refractive_index": 2.032, "birefringence": 0.247, "lowest_optical_vibration_at_Γ_in_cm⁻¹": 30, "highest_vibration_at_Γ_without_the_longitudinal_shift_in_cm⁻¹": 1124, "highest_vibration_at_Γ_with_the_longitudinal_shift_in_cm⁻¹": 1127}, "structure": {"cell": {"a": 14.474, "b": 3.65, "c": 3.903}, "sites": [["Mo", "4c", 0.0995, 0.25, 0.0806], ["O", "4c", 0.0854, 0.25, 0.518], ["O", "4c", 0.2125, 0.25, 0.0345], ["O", "4c", 0.4375, 0.25, 0.5005]], "relaxed_in": "r²SCAN0", "starting_structure": "a measured one from the Crystallography Open Database"}, "notes_on_the_results": {"notes": ["Our DFT code calculated the response to a field and the vibrations at Γ by perturbation theory in r²SCAN0, for the relaxed crystal. The force constants come from a coarser k-mesh than usual, and are corrected by the change that r²SCAN shows between the two. The field's k-mesh was a little too coarse. So the response is corrected by two thirds of the change that r²SCAN shows from that mesh to a converged one, since HSE06's electronic permittivity changed by about that share in our tests. Uncorrected, its mean is 4.08.", "Electronic permittivity ε∞, with the ions held: 3.56 along a, 4.55 along b and 4.28 along c, with a mean of 4.13. Well below the gap and above the vibrations, the mean gives a refractive index of 2.032, and the birefringence is 0.247. Light that passes straight through the layers has indices of 2.069 and 2.133, which differ by 0.065.", "Born charges in e, as means over directions: Mo +6.14 (principal values +4.58, +6.64 and +7.21), O1 −2.15 (principal values −4.74, −1.09 and −0.63), O2 −1.20 (principal values −2.46, −0.59 and −0.56), O3 −2.79 (principal values −5.53, −1.79 and −1.04).", "Static permittivity, with the ions free and the cell held: 5.47 along a, 21.1 along b and 8.72 along c, with a mean of 11.8. For a field straight across the layers it is 5.47. Of the 7.64 that the ions add to the mean, 3.45 comes from the vibration at 277 cm⁻¹ (kinetic energy 71% O and 29% Mo), 1.75 from that at 552 cm⁻¹ (96% O) and 0.71 from that at 837 cm⁻¹ (90% O and 10% Mo). The lowest vibration that adds 0.1 or more is at 197 cm⁻¹ (99% O), and adds 0.32. The polar vibrations' mean frequency, weighted by what each adds and taken over inverse squares, is 336 cm⁻¹. That leaves out those under 197 cm⁻¹, which together add only 0.02.", "Optical vibrations at Γ, without the longitudinal shift, run from 30 to 1124 cm⁻¹, and number 45. The lowest one's kinetic energy is 67% Mo and 33% O, and the highest one's 85% O and 15% Mo. With the field that a long polar wave brings, the highest frequency in any direction is 1127 cm⁻¹."]}, "run_times": {"this_calculation": ["Our DFT code, r²SCAN0 DFPT Γ-point phonons with their ground state (16 atoms, 18 k-points): 9.5 min on 16 vCPUs (AMD EPYC).", "Our DFT code, r²SCAN DFPT Γ-point phonons with their ground state, 2 runs (16 atoms): 40 s (18 k-points) and 2.9 min (50 k-points) on 16 vCPUs.", "Our DFT code, r²SCAN0 single point (16 atoms, 16 k-points): 29 s on 16 vCPUs (AMD EPYC).", "Our DFT code, r²SCAN0 DFPT permittivity and Born charges with their ground state (16 atoms, 16 k-points): 7.2 min on 16 vCPUs (Intel Xeon).", "Our DFT code, r²SCAN DFPT permittivity and Born charges with their ground state (16 atoms, 16 k-points): 2.1 min on 4 vCPUs (Intel Xeon).", "Our DFT code, r²SCAN DFPT permittivity and Born charges with their ground state (16 atoms, 50 k-points, 144-point k-mesh for the field's response in a reduced basis): 89 s on 16 vCPUs (AMD EPYC).", "Together these used 6.1 vCPU-hours."]}}